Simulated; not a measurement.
{"formula": "V2SeS3", "space_group": "C2/m", "property": "relaxed structure and formation energy", "method": {"name": "r²SCAN+rVV10", "program": "dft", "known_error": "On layered crystals in our tests, it missed measured formation enthalpies by 0.08 eV per atom and volumes by 1.9% on average. Its competing phases and elements may have used any of our builds. Put on one zero, their energies agreed within 0.13 meV per atom in nine of ten, but about one magnetic run in fifty ended in another state."}, "notes": ["A learned potential took the relaxation's first steps, and DFT finished it. No distortion of lower symmetry was looked for, except any that an order of spins or orbitals brings, so the crystal may be unstable against one.", "The hull is built from a list of measured and predicted phases of these elements, in the same method. Most of those were relaxed by a learned potential and then loosely by DFT, which in a few left the potential's cell as it was.", "In our tests the cohesive energies of 22 transition metals missed by 0.4 eV per atom on average, and a compound carries its elements' errors in proportion.", "The states at the Fermi level are averaged over about 0.1 eV.", "A label such as V1 counts that element's sites, in the structure's order.", "The formation energy is relative to bcc V, trigonal Se and orthorhombic S₈.", "Our list of phases has no other structure of this formula, so none was compared.", "Without a U, r²SCAN+rVV10 can turn an insulating sulfide or selenide with moments into a metal, as r²SCAN did GaV₄S₈ in our tests, though most such metals had no gap in HSE06 either.", "r²SCAN+rVV10 can give a metal moments that are too large, or that the real one lacks, and can choose the wrong order."], "caution": "Some of these results are doubtful; see the notes after them.", "structure": {"cell": {"a": 15.304, "b": 3.262, "c": 11.476, "beta": 127.67}, "sites": [["V", "4i", 0.2517, 0, 0.3841], ["V", "4i", 0.2471, 0, 0.8819], ["Se", "4i", 0.377, 0, 0.8127], ["S", "4i", 0.1298, 0, 0.9435], ["S", "4i", 0.1302, 0, 0.445], ["S", "4i", 0.3621, 0, 0.3009]], "relaxed_in": "r²SCAN+rVV10", "before_relaxation": {"source": "a calculated one from the Alexandria database", "space_group": "C2/m", "cell": {"a": 15.85, "b": 3.222, "c": 11.17, "beta": 122.78}, "sites": [["V", "4i", 0.2495, 0, 0.3757], ["V", "4i", 0.2502, 0, 0.8802], ["Se", "4i", 0.3742, 0, 0.8045], ["S", "4i", 0.139, 0, 0.9552], ["S", "4i", 0.1417, 0, 0.4613], ["S", "4i", 0.3562, 0, 0.29]]}}, "values": {"formation_energy_eV_per_atom": -0.985, "energy_above_hull_meV_per_atom": 61, "cohesive_energy_eV_per_atom": 4.62, "band_gap_eV": 0.0, "states_at_fermi_level_per_eV_per_atom": 0.19, "unenhanced_sommerfeld_coefficient_mJ_per_K2_per_mol_of_atoms": 0.45, "density_g_per_cm3": 4.06, "volume_Å3_per_atom": 18.9, "magnetic_order": "ferromagnetic", "kind_of_order_is_decided_in_this_method": false, "net_moment_μB_per_formula_unit": 2.04, "dimensions_of_bonding": 2, "is_polar": false, "nearest_neighbours_Å": {"V–S": 2.3, "V–Se": 2.49}, "neighbours": {"V1": "4 S (2 at 2.33, 1 at 2.35 and 1 at 2.40 Å), 2 Se at 2.49 Å and 2 V at 3.15 Å [VS₄Se₂ octahedron, angles 82 to 96°]", "V2": "5 S (1 at 2.30, 2 at 2.36 and 2 at 2.37 Å), 1 Se at 2.55 Å and 2 V at 3.12 Å [VS₅Se octahedron, angles 84 to 96°]", "Se": "3 V (2 at 2.49 and 1 at 2.55 Å)", "S1": "3 V (1 at 2.30 and 2 at 2.37 Å)", "S2": "3 V (2 at 2.33 and 1 at 2.35 Å)", "S3": "3 V (2 at 2.36 and 1 at 2.40 Å)"}, "lowest_mixture_of_other_formulas": [{"formula": "V5S8", "space_group": "C2/m", "share_of_atoms": 0.542, "formation_energy_eV_per_atom": -1.218, "structure_is_from": "the Materials Project"}, {"formula": "V3S4", "space_group": "C2/m", "share_of_atoms": 0.292, "formation_energy_eV_per_atom": -1.323, "structure_is_from": "the Materials Project"}, {"formula": "Se", "share_of_atoms": 0.167}], "energy_above_that_mixture_meV_per_atom": 61}, "notes_on_the_results": {"notes": ["Through its 2 Se and 4 S, V1 shares edges with 6 V. Through its 1 Se and 5 S, V2 shares edges with 6 V.", "The strongest bonds, judged by their lengths, form layers, and the shortest contact between those is Se–S at 3.57 Å.", "The magnetic order is undecided, since the lowest states are too close to rank with confidence.", "It has no gap, as the valence and conduction bands overlap, by at least 0.32 eV."]}, "run_times": {"relaxation_and_ground_state": ["The learned potential PET-OMat, first guess at the structure, which DFT may not use (12 atoms): 12 s on 4 vCPUs (AMD EPYC).", "r²SCAN+rVV10 single point (12 atoms, 48 k-points, spin-polarised): 16 s on 4 vCPUs (AMD EPYC).", "r²SCAN+rVV10 single point, 36 runs (light settings): from 7 s (12 atoms, 216 k-points) to 57 s (12 atoms, 216 k-points, spin-polarised) on 16 vCPUs, summing to 12 min.", "r²SCAN+rVV10 relaxation, 8 runs (spin-polarised): from 19 s (12 atoms, 192 k-points, 2 steps) to 57 s (24 atoms, 200 k-points, 5 steps) on 16 vCPUs (AMD EPYC), summing to 5.8 min.", "r²SCAN+rVV10 single point with band energies, 3 runs (12 atoms, 400 k-points, spin-polarised): from 20 s (bands at 27 k-points) to 35 s (bands at 264 k-points) on 16 vCPUs (AMD EPYC), summing to 75 s.", "Together these used 5.0 vCPU-hours."]}}